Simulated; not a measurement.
{"fragment": "C6H6", "formula": "C6H6", "covered_by": "Si*, 21 in the cell, or 16.9 a nm²", "abbreviations": {"C6H6": "benzene, C6H6"}, "face": "tetragonal MoSi₂(112)", "about": "Part of a network of reactions for the thermal atomic layer deposition of MoSi2 on itself. The slab was cut from the crystal at rev-vdW-DF2's lattice (a = 3.215, c = 7.867 Å), and is 8.3 Å thick, with its lowest 57% of atoms held and Si outermost. In rev-vdW-DF2 it had the lowest surface energy of 19 endings of 9 low-index faces that aren't polar, each in its smallest cell, at chemical potentials midway between those of the film's equilibria with its two neighbouring solids. In rev-vdW-DF2's tests of this slab with Cl, CO and an adatom, a finer k-mesh than the energies' moved an energy of adsorption by up to 0.02 eV (1.8%), a wider cell (where the site was the same) by 0.03 eV (2.3%), and more held layers by 0.09 eV (7.4%), where the percentages are of those energies' mean size. Its outer atoms shift off their symmetric places, in patterns that lie within 0.02 eV a cell of one another. The film is taken to be this form of the crystal, though it may grow in another, or be amorphous.", "method": "Plane-wave PAW DFT in our DFT code. rev-vdW-DF2 made the structures and vibrations, from starts that learned potentials proposed, and r²SCAN+rVV10, optB88-vdW and RPBE are single points on those structures. optB88-vdW is close kin to rev-vdW-DF2, so their agreement shows little. RPBE has no dispersion, so it binds large fragments too weakly, to the slab and to each other. A star marks what is adsorbed. Energies are electronic, with no zero-point energy unless they say so. PET-MAD ran with D3 dispersion. The slab is Mo24Si60, with its lowest 48 atoms held, in a cell of 1.24 nm² by 27.5 Å, with a dipole correction. Its k-mesh is 2×2 shifted for structures and 3×3 for energies, which are extrapolated from a Gaussian smearing of 0.2 eV. Each energy had a search for lower electronic states. rev-vdW-DF2's also tested for a magnet, and the other methods have spin only where it found one. In a bond or a structure the slab's atoms are marked (s) and the layer's (l), and z is from the slab's highest atom under the layer alone. Atoms count as bonded within 1.22 times the sum of their covalent radii plus 0.1 Å, and hollows of different stacking aren't told apart. Wavenumbers are with the slab held still, so by the reduced mass the stretch of a bond to one of its atoms is too low, by up to about half where that atom is much the lighter. The layer is held still too, so the stretch of a heavy atom's bond to one of its light atoms can be several times too low. The layer serves as the surface. Its atoms stay near their places in the lowest arrangement found in which all touch the slab, and none of the slab's moves by over about 1.8 Å. Each energy is taken against that layer alone. Whatever the equation names is added to the whole layer. Whether such a layer would form, or last at a process's temperature, isn't tested here.", "the_layer_alone_in_rev-vdW-DF2": {"copies_by_their_bonds": {"Si to 1 Si": 10, "Si to 1 Mo and 2 Si": 5, "Si to 1 Mo and 3 Si": 2, "no bond to the slab": 2, "Si to 1 Mo and 1 Si": 1, "Si to 1 Mo and 4 Si": 1}, "contacts_of_bonding_length_between_copies": {"Si–Si": 33}, "it_rebuilds_the_face": "It moves atoms of the slab by up to about 1.6 Å."}, "known_errors": ["Against 9 binding energies of H, O and small molecules on Ru, Rh and Ir, derived from measurements, the mean absolute error was 0.33 eV (29% of the mean size) in rev-vdW-DF2, 0.49 (43%) in r²SCAN+rVV10, 0.33 (29%) in optB88-vdW and 0.29 (25%) in RPBE. In rev-vdW-DF2, all of them were too strong. RPBE's error is mostly that of NH₃ and two alkanes, which it binds too weakly or not at all. In rev-vdW-DF2, 7 differences between them of over 0.2 eV (0.61 on average) were 25% off, and 100% had the right sign. So rev-vdW-DF2 missed our pass mark (0.2 eV and 25%, with differences under 50% off and 85% right in sign). Trends between faces are barely tested. No measured case had a halogen, a precursor or a large ligand, or was on Mo or a compound.", "That check is of clean faces. Among spectators only two values were checked, water's binding among O on Ru and CO's barrier to burning among O on Rh (with 0.44 of a layer, against the measured 0.5), and the mean absolute error was 0.18 eV (20% of the mean size) in rev-vdW-DF2, 0.33 (37%) in r²SCAN+rVV10, 0.18 (21%) in optB88-vdW and 0.27 (30%) in RPBE. These are too few for a pass.", "A lower arrangement may exist. A fragment that is no step's reactant has seldom had such a start.", "Of 161 random states and tops on covered faces, a search twice as long from another seed found one lower by over 0.1 eV for 29 (18%), by 1.12 eV at most, and only a higher one for 25. It found one for 1 of the 2 that had none.", "In 14 random cases with no spin in the narrower cells, VASP's r²SCAN+rVV10 gave the saddles' heights over their two ends within 0.008 eV of this program's on average (1.0% of their mean size), and 0.04 eV at worst."], "search": "The learned potential PET-MAD relaxed 112 starts, and then 96 changes to the lowest. Another learned potential relaxed the lowest again, with more starts. DFT relaxed 5 of the proposed structures.", "reaction": "C6H6(g) → C6H6*", "its_energy_eV": {"covered": {"rev-vdW-DF2": -0.79, "r²SCAN+rVV10": -1.0, "optB88-vdW": -0.84, "RPBE": 0.37, "range": "1.37 eV, 183% of their mean size (0.21 eV without RPBE)", "signs": "differ, but only by RPBE's"}, "clean": {"rev-vdW-DF2": -0.87, "r²SCAN+rVV10": -0.94, "optB88-vdW": -0.87, "RPBE": 0.23}}, "rise_from_the_clean_face_eV": {"rev-vdW-DF2": 0.08, "r²SCAN+rVV10": -0.06, "optB88-vdW": 0.03, "RPBE": 0.13, "range": "0.19 eV, of values near zero (0.14 eV without RPBE)", "signs": "differ"}, "in_rev-vdW-DF2": {"bonded": "C to 1 Si (×2)", "bonded_on_the_clean_face": "C to 1 Si (×2)", "bonds_to_the_slab_Å": {"C5–Si(l)": [1.98], "C11–Si(l)": [1.98]}, "own_bonds_Å": {"C1–C3": 1.35, "C3–C5": 1.5, "C5–C7": 1.5, "C7–C9": 1.35, "C1–C11": 1.49, "C9–C11": 1.5}, "bader_charge_e": -1.1, "bader_charges_e": {"C1": -0.05, "C3": -0.05, "C5": -0.53, "C7": -0.05, "C9": -0.05, "C11": -0.54}, "work_function_eV": {"the_layer_alone": 4.59, "with_it": 4.03}, "structure_Å": "C1 0.00 0.00 4.13; H2 0.84 0.68 3.97; C3 -1.10 0.36 4.83; H4 -1.20 1.36 5.26; C5 -2.22 -0.62 4.96; H6 -2.95 -0.35 5.73; C7 -1.70 -2.03 5.10; H8 -2.25 -2.73 5.73; C9 -0.60 -2.39 4.41; H10 -0.20 -3.40 4.43; C11 0.06 -1.37 3.53; H12 1.07 -1.66 3.23; Si(l) -3.04 -0.60 3.17; Si(l) -1.17 -1.33 1.97"}, "doubts": ["Some of these results are doubtful; see the notes after them."], "notes_on_the_results": {"doubts": ["C6H6* moves distant atoms of the slab or the layer by up to 0.78 Å, so its energy may include a change of the face itself."]}, "run_times": ["a search for a fragment's layers with the learned potential PET-MAD (113 atoms): 2,237 s on 16 vCPUs (AMD EPYC).", "anneals by molecular dynamics, and relaxations with a learned potential, and not DFT (105 atoms): 147 s on one shared H100.", "relaxations with a learned potential, and not DFT, 2 runs (105 to 117 atoms): 1 to 24 s each on one shared H100.", "rev-vdW-DF2 relaxation of a slab in our DFT code, 10 runs (105 to 117 atoms): 83 to 543 s each on 16 vCPUs (AMD EPYC, Intel Xeon).", "rev-vdW-DF2 single point on a slab in our DFT code, with a search for lower electronic states, 6 runs (105 to 117 atoms): 18 to 567 s each on 16 vCPUs (AMD EPYC, Intel Xeon).", "a search for a fragment's poses with the learned potential PET-MAD (117 atoms): 1,566 s on 16 vCPUs (Intel Xeon).", "r²SCAN+rVV10 single point on a slab in our DFT code, with a search for lower electronic states, 3 runs (105 to 117 atoms): 157 to 313 s each on 16 vCPUs (AMD EPYC, Intel Xeon).", "optB88-vdW single point on a slab in our DFT code, with a search for lower electronic states, 3 runs (105 to 117 atoms): 37 to 68 s each on 16 vCPUs (AMD EPYC, Intel Xeon).", "RPBE single point on a slab in our DFT code, with a search for lower electronic states, 3 runs (105 to 117 atoms): 27 to 146 s each on 16 vCPUs (AMD EPYC, Intel Xeon).", "rev-vdW-DF2 force constants of an adsorbate by finite differences in our DFT code, 2 runs (117 atoms): 471 to 601 s each on 16 vCPUs (AMD EPYC)."]}